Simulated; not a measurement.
{"formula": "Cs2SnVCl6", "space_group": "Fm-3m", "property": "effective masses", "method": {"name": "r²SCAN+U+rVV10 without spin–orbit coupling or phonons, as the bare bands' conductivity masses, averaged over each edge's carriers at 300 K", "program": "The DFT code and BoltzTraP2 26.3.1"}, "notes": ["The distance to the next band is the least at one k-point, among the states within 0.1 eV of the edge.", "The masses are averaged over magnetic domains.", "Spin–orbit coupling on its heavy atoms can change the masses markedly.", "The moments are held in their order, which a real crystal may have lost at 300 K. Another order, even of nearly the same energy, can halve or double a heavy mass.", "These masses can depend strongly on the U, and with the same U two codes differed by a quarter in one of our tests. Real carriers in such a crystal may hop as small polarons, which are left out.", "The remaining notes are on the crystal's structure and ground state.", "In our tests on five chlorides and bromides, the gap in r²SCAN with a U was up to 1.5 eV too narrow.", "r²SCAN+U+rVV10 can choose the wrong magnetic order, or give one to a crystal that really has none."], "caution": "Some of these results are doubtful; see the notes after them.", "structure": {"cell": {"a": 10.536}, "sites": [["Cs", "8c", 0.25, 0.25, 0.25], ["Sn", "4a", 0, 0, 0], ["V", "4b", 0.5, 0.5, 0.5], ["Cl", "24e", 0.2632, 0, 0]], "relaxed_in": "r²SCAN+U+rVV10 (U = 1 eV on V)", "starting_structure": "a calculated one from the Alexandria database"}, "values": {"electron_mass_mₑ": 1.5, "electron_density_of_states_mass_mₑ": 4.9, "effective_density_of_conduction_states_at_300_K_per_cm3": 2.8e+20, "distance_to_the_next_conduction_band_of_its_spin_eV": 0.0, "hole_mass_mₑ": 19, "hole_density_of_states_mass_mₑ": 20, "effective_density_of_valence_states_at_300_K_per_cm3": 2.2e+21, "distance_to_the_next_valence_band_of_its_spin_eV": 0.0}, "ground_state": {"method": "r²SCAN+U+rVV10", "program": "dft", "energy_above_hull_meV_per_atom": 33, "magnetic_order": "antiferromagnetic"}, "notes_on_the_results": {"notes": ["The magnetic cell is twice as large as the crystal's primitive cell. That folds the bands, so the next band can be the same one, brought from another wavevector.", "The remaining notes are on the crystal's structure and ground state.", "The spins lie 7.5 Å or more apart and hardly couple, so they would be paramagnetic at all but the lowest temperatures."], "on_the_method": {"known_error": "We have no test on magnets or on bands as narrow as its holes', whose masses depend strongly on the functional and the U, and whose real carriers often hop as small polarons."}}, "run_times": {"this_property": ["r²SCAN+U+rVV10 single point with band energies, 7 runs (20 atoms, 64 k-points, spin-polarised): from 15 s (bands at 16 k-points) to 3.1 min (bands at 320 k-points) on 16 vCPUs (Intel Xeon), summing to 8.8 min.", "BoltzTraP2, band interpolation and Boltzmann transport (20 atoms, 18 bands, 444 irreducible k-points): 9 s on 4 vCPUs (AMD EPYC).", "Together these used 2.4 vCPU-hours."]}}